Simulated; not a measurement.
{"title": "A matched pair for the selective deposition of Cu: Cu(hfac)₂, with aniline as the inhibitor, on Ru(0001) and on SiO₂", "precursor": "Cu(hfac)₂ [bis(hexafluoroacetylacetonato)copper]", "inhibitor": "aniline", "co-reactant": "H₂ [hydrogen]", "series": ["Selective deposition: each precursor, after aniline, on two surfaces. The first is bare Ru(0001), and the second is amorphous SiO₂ with 4.1 OH per nm²"], "method": "Plane-wave PAW DFT, on periodic slabs. Learned potentials quenched any glass and proposed the poses and paths, and r²SCAN+rVV10 refined the lowest, so it gives the structures, bond lengths and charges. The other functionals' energies are single points on those structures, with hybrids only where the slab has a gap. A lower pose or path may exist, and only a few sorts of first reaction were searched. On a layer those were up to three sorts at what is left of the surface, and one attack on the inhibitor.", "known_errors": "Such calculations failed our test of whether they predict a measured selectivity. A kinetic rule, which we fixed beforehand, turned their energies into a call of growth on one surface, on the other, or with no selectivity. It was right for 22 of 50 published cases (44%), where always saying “no selectivity” is right for 25. Of the 25 selective cases it got 6 and had 3 backwards, and it called 9 of the other 25 selective. Where all the functionals agreed it was right for 19 of 38. On 24 further cases it got 11, as does that same guess. This tests the slabs, the energies and that rule together, and says nothing of any one energy's accuracy. The simpler comparisons of rates that are given here weren't tested themselves, and neither they nor the methods' agreement should be read as a forecast of whether or where a film grows. Each surface is one small, ideal patch, which is taken to stay as it is. A rate is that of the most reactive site that was found, however scarce, so a face with few such sites can seem as reactive as one with many. Steps, grain boundaries, dirt, later reactions, the precursor's decomposition in the gas and the growth of nuclei are left out, so a ratio of first steps' rates isn't a film's selectivity. This method's transition states missed our check against measurements: r²SCAN+rVV10 put 18 of 19, mostly of small molecules on silicon and metals, lower against the gas than experiments do, and was off by 0.38 eV on average (76% of their mean size, or 3.7 decades in a rate at 250 °C), and rev-vdW-DF2 by 0.30 eV (59%). A second check judged r²SCAN+rVV10's mean errors by pass marks that we fixed beforehand. Its measurements are mostly of small molecules, and its desorptions mostly of weakly bound ones, near 200 K. The 55 free-energy barriers to desorption from metals were 22% off, mostly too high, which passes, but is no better than guessing one value for all (rev-vdW-DF2 was 30% off, mostly too low, and misses). Without Au and Ag r²SCAN+rVV10's error is 32%, which would miss. The 31 on bare oxides and graphite were 18% off, which passes (rev-vdW-DF2 was 29% off, and misses). The 20 prefactors of desorption were 1.5 decades off, mostly too high, which only just passes, but is no better than guessing one value for all. The 16 free-energy barriers to a first reaction on metals were 26% off, mostly too low, which misses (rev-vdW-DF2 was 26% off, mostly too low, and misses). The 14 free-energy barriers to a layer's decomposition on metals were 51% off, mostly too high, which misses, and is no better than guessing one value for all (rev-vdW-DF2 was 50% off, and misses). The worst was four times too high, in a perfect layer that left its fragments no free site, and 3 more layers gave no value. The 10 chances that a precursor reacts at a collision were 4.2 decades off, too high in 8, which misses, and is no better than guessing one value for all (rev-vdW-DF2 was 4.0 decades off, too high in 8, and misses). About half of those references are our estimates from the dose that saturates a face, whereas the calculation is for its best site. The 12 chances that H₂ or CH₄ reacts at a collision with a metal were 1.6 decades off, too high in 12, which passes (rev-vdW-DF2 was 1.0 decades off, too high in 10, and passes). The 43 full layers' densities were 27% off, which misses. On metals the outcome was right for 42 of 43 molecules that react on heating, and 18 of 27 that leave whole, which misses. Another 5 of its slowest cases hadn't ended. No rate was checked for a precursor of Mo, Ru or Hf, on a native oxide, or for any precursor on a layer. The SiO₂ slab isn't in its lowest form. The values here count from the slab as it was prepared, unless they say otherwise.", "definitions": "Energies are electronic ones, in eV, with no zero-point term. A binding energy, a top and a reaction energy count from the surface and the molecule apart, and are negative where they lie lower. A reaction's top is its highest saddle, or what stands in for one, and its products may lie higher still. Its barrier is that top above the whole molecule's bound state, as it's given. No barrier was searched between that state and the gas or a path's start, so the desorption barrier is taken as the binding's size. A reaction's values are those of the site where its path was followed, and its product may lie lower at another. A table of the fastest reaction's rates takes each method's own fastest at each temperature. But on a layer each reaction's way in from the gas was followed too, and gives the top where it's the harder step. A layer's loss counts from the intact layer, with any co-reactant apart. It's that of one of the better-held molecules, so a weaker one may go sooner, and the last ones later. A method that has no value for it is given r²SCAN+rVV10's in the fates. Those and the uptakes are a freshly dosed layer's, before any co-reactant. A star marks what is bound to the surface, and ·H a molecule or ligand that has taken up a hydrogen.", "rates": {"about": "Rates are by transition-state theory, from each named method's energies on r²SCAN+rVV10's structures, with a value for each temperature. The spread is the range of the methods' logarithms. rev-vdW-DF2 and optB88-vdW are close kin, so their agreement shows little. Gases are ideal, with their translation, rigid rotation, symmetry number and spin. Calculated vibrations are r²SCAN+rVV10's harmonic ones, of the whole molecule and of the surface's light atoms that it engages. A small imaginary one counts as real, and any under 50 cm⁻¹ is raised to that. Estimated vibrations come from a rule of ours, which turns a gas's rigid motions into soft vibrations and is fitted to calculated ones, so their prefactors are only typical ones. On 919 calculated states, most of them outside that fit, it misses the free energy's thermal part by 12% on average (about 13-fold in a rate at 280 °C), and by far more with bulky ligands, so it's shifted to match a like calculated state where there is one. For a bulky precursor that is bonded or reacting on an insulator's layer, that shift instead comes from fits of ours to how tightly its structure is held, made on about 4,000 calculated states. With each face left out in turn, they miss those states' thermal part by 5% on average (about threefold in a rate at 250 °C). They're less sure in the most crowded states, and at a top that is no saddle. On a conductor's layer the same fits are used, and are less sure, since they were made on insulators. They're corrected there by half of their mean miss on the clean face, for that precursor or else for others. Every site is taken to cover 0.2 nm², to match the calculated one, to ignore its neighbours and to trap each molecule that strikes it while it's empty. Desorption follows from that by detailed balance. “At once” marks a constant over kT/h, about 10¹³ s⁻¹, where this theory fails and no spread is given. A reaction's rate is how fast an unreacted site is converted for good, if that were its only reaction. A product can fall back until its by-product leaves, or until a further step uses it up, which is assumed to take a second. Only the time that a site spends unreacted is counted, so a rate can exceed that step's. A reaction with no barrier, whose product lies below the bound molecule, is taken straight from the gas, with no wait as that molecule, so its rate is an upper limit. A layer's group that leaves as a molecule counts as lost only once it's in the gas. An H atom that splits off an arriving molecule on a metal is assumed not to return. The rate includes the wait for a molecule, so it can't exceed the collisions, and methods that all reach that limit may still differ on the barrier. Tunnelling, other conformers and a weakly bound molecule's free gliding are left out, so the spread isn't the whole error. These are single steps on an ideal face, and not rates of growth.", "celsius": [150, 250, 350], "pressures_Pa": {"precursor": 10, "inhibitor": 100, "co-reactant": 100}}, "surfaces": {"Ru(0001)": {"is": "bare Ru(0001)", "work_function_eV": {"r²SCAN+rVV10": 5.14}}, "SiO₂": {"is": "amorphous SiO₂ with 4.1 OH per nm²", "note": "This is one patch of 1.5 nm² of one glass, whose sites differ from each other and from other patches'. It has strained small rings, and hollows about 5 Å deep.", "slab's_band_edges_from_the_vacuum_eV": {"r²SCAN+rVV10": {"highest_filled": -8.15, "lowest_empty": -1.93}, "HSE06-D3(BJ)": {"highest_filled": -9.09, "lowest_empty": -1.75}}}}, "precursor_on_the_clean_surfaces": {"Ru(0001)": {"cell": "1.57 nm², 100 atoms before the gas, 3×3 k-points and 570 eV", "doubts": ["Some of these results are doubtful; see the notes after them."], "whole_molecule": {"held_by": "6 bonds between its C and the face's Ru, 2 bonds between its Cu and the face's Ru and 6 bonds between its O and the face's Ru", "shortest_distances_Å": {"its C to the face's Ru": 2.13, "its Cu to the face's Ru": 2.64, "its O to the face's Ru": 2.18}, "its_most_stretched_bond": "Cu–O, by 25%", "bader_charge_of_the_bound_molecule_e": -2.37, "binding_energy_eV": {"r²SCAN+rVV10": -5.53, "rev-vdW-DF2": -4.66, "optB88-vdW": -4.63, "spread": "0.90 eV (16%)"}, "vibrations": "calculated", "desorption": {"log10_prefactor_per_second_at_250_C": 21.7, "log10_rate_constant_per_second": {"r²SCAN+rVV10": [-45.1, -32.3, -23.6], "rev-vdW-DF2": [-34.7, -23.9, -16.6], "optB88-vdW": [-34.3, -23.6, -16.3], "spread": [10.8, 8.7, 7.3]}}}, "fastest_reaction_by_r²SCAN+rVV10_at_250_C": {"equation": "Cu(hfac)₂ → C₁₀HCuF₁₂O₄* + H*, by C–H scission", "sort": "scission of one of its C–H bonds", "lengths_at_its_top_Å": {"C–H, parting": 1.28}, "bader_charge_of_the_gas's_atoms_at_its_end_e": -2.72, "reaction_energy_eV": {"r²SCAN+rVV10": -5.33, "rev-vdW-DF2": -4.54, "optB88-vdW": -4.41, "spread": "0.92 eV (17%)"}, "vibrations": "calculated", "log10_prefactor_per_second_at_250_C": 13.5}, "other_reactions": [{"equation": "Cu(hfac)₂ → Cu(hfac)* + hfac*", "doubts": ["Some of these results are doubtful; see the notes after them."], "r²SCAN+rVV10": {"reaction_energy_eV": -4.77}, "notes_on_the_results": {"doubts": ["At 250 °C its product mostly falls back.", "Its top has no imaginary vibration among the atoms that were moved, so it's very flat, or needs more of the face to move.", "One of its bonds parts where no saddle was located, so its saddle is that of another stage."]}}], "notes_on_the_results": {"doubts": ["The bound molecule comes within 2.8 Å of its periodic image, so its energy includes that contact.", "The bound molecule has a bond far longer than in the gas (Cu–O, by 25%), so it's only loosely called whole."]}}, "SiO₂": {"cell": "2.90 nm², 202 atoms before the gas, 1×1 k-points and 570 eV", "whole_molecule": {"held_by": "no bond or hydrogen bond, going by distances", "shortest_distances_Å": {"its Cu to the face's O": 2.37}, "bader_charge_of_the_bound_molecule_e": -0.06, "binding_energy_eV": {"r²SCAN+rVV10": -1.41, "optB88-vdW": -1.59, "HSE06-D3(BJ)": -1.27, "ωB97M-V": -1.44}, "vibrations": "calculated", "desorption": {"log10_prefactor_per_second_at_250_C": 18.6, "log10_rate_constant_per_second": {"r²SCAN+rVV10": [3.0, 6.0, 8.0], "rev-vdW-DF2": [6.8, 9.1, 10.6], "optB88-vdW": [0.9, 4.3, 6.6], "HSE06-D3(BJ)": [4.7, 7.4, 9.2], "ωB97M-V": [2.7, 5.8, 7.8], "spread": [5.9, 4.8, 4.0]}}}, "fastest_reaction_by_r²SCAN+rVV10_at_250_C": {"equation": "O–H* + Cu(hfac)₂ → O–Cu(hfac)* + Hhfac", "sort": "exchange of its hfac with the face's O–H", "lengths_at_its_top_Å": {"O–H, parting": 1.4, "H–O, forming": 1.07, "Cu–O, forming": 1.96}, "reaction_energy_with_the_by_product_in_the_gas_eV": {"r²SCAN+rVV10": 0.22, "rev-vdW-DF2": 0.22, "optB88-vdW": 0.03, "HSE06-D3(BJ)": 0.1, "ωB97M-V": 0.15, "spread": "0.19 eV (86%)"}, "desorption_barrier_of_the_by_product_eV": {"r²SCAN+rVV10": 0.66, "rev-vdW-DF2": 0.39, "optB88-vdW": 0.63, "HSE06-D3(BJ)": 0.44, "ωB97M-V": 0.58, "spread": "0.27 eV (41%)"}, "vibrations": "calculated", "log10_prefactor_per_second_at_250_C": 11.9}}}, "inhibitor_on_the_clean_surfaces": {"Ru(0001)": {"whole_molecule": {"held_by": "3 bonds between its C and the face's Ru and 1 bond between its N and the face's Ru", "shortest_distances_Å": {"its C to the face's Ru": 2.15, "its N to the face's Ru": 2.21}, "its_most_stretched_bond": "C–C, by 4%", "bader_charge_of_the_bound_molecule_e": -0.29, "binding_energy_eV": {"r²SCAN+rVV10": -3.48, "rev-vdW-DF2": -3.03, "optB88-vdW": -2.75, "spread": "0.73 eV (21%)"}, "vibrations": "calculated", "desorption": {"log10_prefactor_per_second_at_250_C": 19.0, "log10_rate_constant_per_second": {"r²SCAN+rVV10": [-22.2, -14.3, -8.9], "rev-vdW-DF2": [-16.8, -10.0, -5.3], "optB88-vdW": [-13.5, -7.2, -3.0], "spread": [8.7, 7.1, 5.9]}}}, "fastest_reaction_by_r²SCAN+rVV10_at_250_C": {"equation": "aniline → NHPh* + H*, by N–H scission", "doubts": ["Some of these results are doubtful; see the notes after them."], "sort": "scission of its N–H bond", "lengths_at_its_top_Å": {"N–H, parting": 1.45}, "bader_charge_of_the_gas's_atoms_at_its_end_e": -1.01, "reaction_energy_eV": {"r²SCAN+rVV10": -3.47, "rev-vdW-DF2": -3.03, "optB88-vdW": -2.73, "spread": "0.74 eV (21%)"}, "vibrations": "calculated and estimated", "log10_prefactor_per_second_at_250_C": 13.3, "notes_on_the_results": {"doubts": ["By r²SCAN+rVV10 at 250 °C its H could return within a second, so its rate holds only if that H is carried off.", "Its reaction energy is that of a lower form of the product, to which no way was calculated."]}}, "other_reactions": [{"equation": "aniline → C₆H₆N* + H*, by C–H scission", "r²SCAN+rVV10": {"reaction_energy_eV": -3.14}}]}, "SiO₂": {"cell": "1.45 nm², 101 atoms before the gas, 1×1 k-points and 540 eV", "whole_molecule": {"held_by": "1 hydrogen bond between its N and the face's H", "shortest_distances_Å": {"its N to the face's H": 1.73}, "bader_charge_of_the_bound_molecule_e": 0.11, "binding_energy_eV": {"r²SCAN+rVV10": -1.13, "rev-vdW-DF2": -1.03, "optB88-vdW": -1.3, "HSE06-D3(BJ)": -1.16, "ωB97M-V": -1.17, "spread": "0.27 eV (24%)"}, "vibrations": "calculated", "desorption": {"log10_prefactor_per_second_at_250_C": 17.4, "log10_rate_constant_per_second": {"r²SCAN+rVV10": [5.1, 7.5, 9.0], "rev-vdW-DF2": [6.3, 8.5, 9.9], "optB88-vdW": [5.8, 7.7], "HSE06-D3(BJ)": [4.7, 7.2, 8.8], "ωB97M-V": [4.7, 7.1, 8.7]}}}, "fastest_reaction_by_r²SCAN+rVV10_at_250_C": {"equation": "OH* + aniline → NHPh* + H₂O", "doubts": ["Some of these results are doubtful; see the notes after them."], "sort": "condensation of its N–H with the face's O–H group", "lengths_at_its_top_Å": {"N–H, parting": 1.34, "O–H, parting": 1.34, "Si–N, forming": 1.85, "H–O, forming": 1.18}, "desorption_barrier_of_the_by_product_eV": {"r²SCAN+rVV10": 0.5, "rev-vdW-DF2": 0.38, "optB88-vdW": 0.46, "HSE06-D3(BJ)": 0.39, "ωB97M-V": 0.47, "spread": "0.12 eV (24%)"}, "vibrations": "calculated", "log10_prefactor_per_second_at_250_C": 11.8, "notes_on_the_results": {"doubts": ["An approximate top stands in for its transition state, so its rate is rough.", "Its top is a saddle that a separate search of ours found, and wasn't converged again here."]}}, "other_reactions": [{"equation": "aniline → NHPh* + H*, by N–H scission, opening one of the face's Si–O bonds", "r²SCAN+rVV10": {"reaction_energy_eV": -0.46}, "notes_on_the_results": {"doubts": ["At 250 °C its product mostly falls back."]}}]}}, "inhibitor_layers": {"Ru(0001)": {"form": "a layer of C₆H₆N from aniline, held by N–Ru and C–Ru bonds (aniline → C₆H₆N* + ½ H₂)", "molecules_in_the_cell": 3, "molecules_per_nm2": 1.9, "height_Å": 2.6, "bonds_to_the_face": {"N–Ru": {"for_each_molecule": 1.0, "mean_Å": 2.14}, "C–Ru": {"for_each_molecule": 4.7, "mean_Å": 2.28}}, "share_of_the_face_hidden_from_above": 0.74, "widest_opening_from_above_Å": 3.6, "widest_opening_with_one_missing_Å": 6.8, "energy_of_adding_the_first_eV": {"r²SCAN+rVV10": -2.85, "rev-vdW-DF2": -2.47, "optB88-vdW": -2.26, "spread": "0.59 eV (21%)"}, "loss_by_H₂": {"equation": "C₆H₆N* + H₂ → aniline + H*", "doubts": ["Some of these results are doubtful; see the notes after them."], "note": "In r²SCAN+rVV10 its top is crossed far faster than this, and the rate is set by the escape of what leaves.", "reaction_energy_with_the_by_product_adsorbed_eV": {"rev-vdW-DF2": -0.86, "optB88-vdW": -0.77}, "reaction_energy_with_the_by_product_in_the_gas_eV": {"r²SCAN+rVV10": 1.84, "rev-vdW-DF2": 1.58, "optB88-vdW": 1.45, "spread": "0.39 eV (21%)"}, "vibrations": "calculated", "log10_rate_per_molecule_per_second": {"r²SCAN+rVV10": [-14.5, -9.3, -6.3], "rev-vdW-DF2": [-10.7, -6.8, -4.2], "optB88-vdW": [-9.2, -5.6]}, "notes_on_the_results": {"doubts": ["The layer is crowded, in that its weakest molecule gains 0.5 eV less than a lone one in r²SCAN+rVV10. Any one molecule's loss can relieve that, so a fast loss may only thin the layer."]}}}, "SiO₂": {"form": "a layer of C₆H₆N from aniline, held by N–Si bonds, in place of some of the face's OH (aniline + OH* → C₆H₆N* + H₂O)", "molecules_in_the_cell": 5, "molecules_per_nm2": 3.4, "height_Å": 3.9, "bonds_to_the_face": {"N–Si": {"mean_Å": 1.7}}, "hydrogen_bonds": {"the face's O–H to its N": {"for_each_molecule": 0.2, "mean_Å": 1.78}, "its N–H to the face's O": {"for_each_molecule": 0.2, "mean_Å": 2.17}}, "share_of_the_face_hidden_from_above": 0.81, "widest_opening_with_one_missing_Å": 4.3, "energy_of_adding_the_first_eV": {"r²SCAN+rVV10": 0.11, "rev-vdW-DF2": 0.12, "optB88-vdW": -0.07, "HSE06-D3(BJ)": -0.05, "ωB97M-V": 0.0, "spread": "0.19 eV (173%)"}, "notes_on_the_results": {"doubts": ["By r²SCAN+rVV10 this form wouldn't be taken up in 100 s at 100 Pa and then stay for a second, between 100 and 300 °C, so the layer may not form.", "At 200 °C, with the inhibitor at 100 Pa and what it gives off at 0.1 Pa, this layer's free energy is about 0.4 eV a cell above that of a layer of 1 molecule, by r²SCAN+rVV10 and a lone molecule's thermal terms. So it would fill only with more of the inhibitor, or less of that gas."]}}}, "precursor_on_a_full_layer": {"Ru(0001)": {"cell": "1.57 nm², with 139 atoms in the slab and its layer, 2×2 k-points and a cutoff of 570 eV", "not_searched": ["No further reaction was searched, since in the learned potential the precursor reacts freely with the face itself."], "whole_molecule": {"held_by": "bonding of its Cu to an inhibitor's N, bonding of its O to the face's Ru, bonding of its Cu to the face's Ru and hydrogen bonding of its O to an inhibitor's H", "shortest_distances_Å": {"its Cu to the face's Ru": 2.8, "its O to the face's Ru": 2.23, "its Cu to an inhibitor's N": 1.89}, "height_of_its_Cu_above_the_undisturbed_layer's_highest_heavy_atom_Å": 0.3, "bader_charge_of_the_bound_molecule_e": -0.93, "binding_energy_eV": {"r²SCAN+rVV10": -2.24, "rev-vdW-DF2": -1.96, "optB88-vdW": -2.42, "spread": "0.46 eV (21%)"}, "vibrations": "estimated", "desorption": {"log10_prefactor_per_second_at_250_C": 19.7, "log10_rate_constant_per_second": {"r²SCAN+rVV10": [-6.9, -1.8, 1.6], "rev-vdW-DF2": [-3.7, 0.8, 3.9], "optB88-vdW": [-9.1, -3.6, 0.2], "spread": [5.4, 4.4, 3.7]}}}}, "SiO₂": "It wasn't calculated, since this layer isn't shown to stay at any of these temperatures, by any of the methods."}, "precursor_on_a_layer_with_one_molecule_missing": {"Ru(0001)": {"cell": "1.57 nm², with 126 atoms in the slab and its layer, 2×2 k-points and a cutoff of 570 eV", "not_searched": ["No further reaction was searched, since in the learned potential the precursor reacts freely with the face itself."], "whole_molecule": {"held_by": "bonding of its Cu to an inhibitor's N, bonding of its O to the face's Ru, bonding of its C to the face's Ru, bonding of its Cu to the face's Ru and hydrogen bonding of its F to an inhibitor's H", "shortest_distances_Å": {"its C to the face's Ru": 2.14, "its O to the face's Ru": 2.02, "its Cu to an inhibitor's N": 1.9}, "height_of_its_Cu_above_the_undisturbed_layer's_highest_heavy_atom_Å": 0.4, "bader_charge_of_the_bound_molecule_e": -1.45, "binding_energy_eV": {"r²SCAN+rVV10": -3.77, "rev-vdW-DF2": -3.22, "optB88-vdW": -3.46, "spread": "0.55 eV (15%)"}, "vibrations": "estimated", "desorption": {"log10_prefactor_per_second_at_250_C": 20.3, "log10_rate_constant_per_second": {"r²SCAN+rVV10": [-24.5, -15.9, -10.1], "rev-vdW-DF2": [-18.0, -10.7, -5.7], "optB88-vdW": [-20.8, -12.9, -7.6], "spread": [6.5, 5.2, 4.4]}}}, "fastest_reaction_by_r²SCAN+rVV10_at_250_C": {"equation": "Cu(hfac)₂ → its products* (Cu–O parted)", "doubts": ["Some of these results are doubtful; see the notes after them."], "sort": "the reaction of a pose as DFT relaxed it", "reaction_energy_eV": {"r²SCAN+rVV10": -4.36, "rev-vdW-DF2": -3.79, "optB88-vdW": -3.99, "spread": "0.57 eV (13%)"}, "vibrations": "estimated", "notes_on_the_results": {"doubts": ["No barrier was found on the path to its product, so its rate is an upper limit.", "That nothing hinders its way from the gas is the learned potential's finding alone."]}}}, "SiO₂": "It wasn't calculated, since this layer isn't shown to stay at any of these temperatures, by any of the methods."}, "comparison": {"about": "These are calculated steps on ideal slabs, and no forecast of whether or where a film grows, even where the methods agree. A rule that we built on such steps called 22 of 50 published cases of selective deposition rightly (44%), where always saying “no selectivity” gets 25. What follows comes from the same states as the rates above. The precursor's uptake is how often an empty site gains it for at least a second. Where the bound molecule stays that long, every collision is assumed to count, less any that a calculated saddle before that state turns back. Otherwise it's the collisions times the chance of its likeliest reaction that leaves its central atom there. It has a range where a product can fall back or carry that atom off, or where the whole molecule, if it ignored its neighbours, would fill most sites but leaves within a second, as the further step that uses that state up takes a second or no time. Where r²SCAN+rVV10 has a by-product leave within that second, its calculated exit is the further step, and gives no range. By our own criterion the inhibitor stays where a lone molecule takes the layer's form within 100 s at 100 Pa, and then can't return to the gas within a second. A form that loses an H to a metal, or an acidic one to a bare metallic nitride's N or a metal's adsorbed O (whose hop to the metal is assumed), stays instead unless it's over 0.2 eV uphill in free energy, with that H adsorbed or gone as H₂ at 0.1 Pa, and always where we lack the H's energy. The layer is then taken to be complete, unless heat removes one of its molecules, or takes one over the top of a scission on a metal (other than a β hydrogen's), within a second, which may only thin it, and the precursor then has no rate. Nor has it where a form that wouldn't last crosses such a top, or loses one of two fragments other than H, sooner than it returns to the gas. Otherwise, where no form stays the surface is taken to be clean, though a few molecules may still break there, and where only another form does, whose layer wasn't calculated, the precursor has no rate. A layer is full by our own cut-off on what a further molecule gains, and a missing molecule's site is as it was before the inhibitor came. Further bonds, cross-links and reactions of a molecule's leftover ligands are left out, and only a few sorts of loss were searched. A form that has given off a by-product is assumed not to return, though on a hydroxylated oxide it might, by taking a neighbouring OH's proton.", "the_inhibitor's_fate": {"Ru(0001)": {"note": "These leave out its decomposition, which has no calculated rate.", "r²SCAN+rVV10": ["stays unless it decomposes", "stays unless it decomposes", "stays unless it decomposes"], "rev-vdW-DF2": ["stays unless it decomposes", "stays unless it decomposes", "stays unless it decomposes"], "optB88-vdW": ["stays unless it decomposes", "stays unless it decomposes", "stays unless it decomposes"]}, "SiO₂": {"r²SCAN+rVV10": ["reacts too slowly to stay", "reacts too slowly to stay", "reacts too slowly to stay"], "rev-vdW-DF2": ["reacts too slowly to stay", "reacts too slowly to stay", "reacts too slowly to stay"], "optB88-vdW": ["reacts too slowly to stay", "reacts too slowly to stay", "reacts too slowly to stay"], "HSE06-D3(BJ)": ["reacts too slowly to stay", "reacts too slowly to stay", "reacts too slowly to stay"], "ωB97M-V": ["reacts too slowly to stay", "reacts too slowly to stay", "reacts too slowly to stay"]}}, "log10_of_the_precursor's_uptake_on_Ru(0001)_over_that_on_SiO₂": {"without the inhibitor": {"r²SCAN+rVV10": ["0.0 to 3.2"], "rev-vdW-DF2": [4.7, 5.0, 5.1], "optB88-vdW": ["0.0 to 1.0", 1.2, 1.8]}}, "at_250_C": {"the inhibitor": "By r²SCAN+rVV10, on Ru(0001) the inhibitor stays unless it decomposes, and on SiO₂ it reacts too slowly to stay. On Ru(0001) one more molecule would still lower the free energy, by about 0.2 eV, so a real layer may be denser, and may block better. On Ru(0001) no rate is given for the layer's loss by heat. On SiO₂ the inhibitor would react in about 10^4.9 s, so a longer dose or a slightly lower barrier would leave some of it. On SiO₂ the inhibitor's own barrier is rough, as its top is no saddle.", "without the inhibitor": "By r²SCAN+rVV10, on Ru(0001) the precursor binds by 5.5 eV and stays, and is assumed to be taken up at every collision, which is an upper limit, as any barrier on its way in is left out. On Ru(0001) its bound state already has a bond far longer than in the gas, and so is partly reacted. On SiO₂ the precursor is taken up by reacting (O–H* + Cu(hfac)₂ → O–Cu(hfac)* + Hhfac), at about 10^1 s⁻¹. Its calculated uptake is at least tenfold faster on Ru(0001) by all 3 methods. It's over 1 s⁻¹ on both by r²SCAN+rVV10 and optB88-vdW."}}, "run_times": {"about": "Measured hours of all the calculations that this pair draws on, most of which other records share. A card is a GPU.", "programs": ["dft", "dft", "PET-MAD-S 1.6.0", "dft-python", "simple-dftd3 1.7"], "r²SCAN+rVV10": {"core_hours": 3501.49}, "rev-vdW-DF2": {"core_hours": 197.56}, "optB88-vdW": {"core_hours": 215.56}, "HSE06-D3(BJ)": {"core_hours": 43.87, "card_hours": 0.09}, "ωB97M-V": {"core_hours": 314.19, "card_hours": 0.18}, "searches, and other runs": {"core_hours": 829.9, "card_hours": 0.24}}}